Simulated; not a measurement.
{"formula": "Ni2SeS", "space_group": "I-42d", "property": "magnetic ground state among collinear orders", "method": {"name": "r²SCAN", "program": "dft", "known_error": "On metals of V to Ni other than oxides and halides in our tests, it told rightly whether a magnet has a net moment or is an antiferromagnet in 82 of 96, made strong magnets' net moments 14% too large on average, and gave moments to 13 of 22 that have no magnetic order. Its competing phases and elements may have used any of our builds. Put on one zero, their energies agreed within 0.13 meV per atom in nine of ten, but about one magnetic run in fifty ended in another state."}, "notes": ["The moments are spins alone, and a site's is that within a sphere whose radius is about 0.4 of its atom's shortest bond.", "Moments that are too large can reverse the polarisation's sign, as they do in iron.", "In our tests r²SCAN made most magnetic metals' net moments too large, a few by over half. A weak moment can be several times too large, and even a large one may not be real."], "caution": "Some of these results are doubtful; see the notes after them.", "values": {"magnetic_order": "ferromagnetic", "kind_of_order_is_decided_in_this_method": false, "net_moment_μB_per_formula_unit": 0.55, "magnetisation_T": 0.094, "site_moments_μB": {"Ni": 0.21, "Se": 0.04}, "spin_polarisation_at_fermi_level_percent": -5, "list_of_orders": [{"order": "parallel spins", "energy_meV_per_magnetic_atom": -3.7}, {"order": "spins opposed in all of the Ni–Ni pairs at 3.42 Å and half at 3.55 Å (0.4 μB on Ni)", "energy_meV_per_magnetic_atom": -1.6}, {"order": "no moments", "energy_meV_per_magnetic_atom": 0}]}, "structure": {"cell": {"a": 5.107, "c": 10.4}, "sites": [["Ni", "8d", 0.2769, 0.25, 0.125], ["Se", "4a", 0, 0, 0], ["S", "4b", 0, 0, 0.5]], "relaxed_in": "r²SCAN", "starting_structure": "a calculated one from the Alexandria database"}, "ground_state": {"method": "r²SCAN", "program": "dft", "energy_above_hull_meV_per_atom": 89}, "notes_on_the_results": {"notes": ["By their coarse meshes of k-points, the list's energies can be several meV off.", "The polarisation is averaged over about 0.1 eV, and is negative since it favours the minority spin.", "The magnetic order is undecided, since the lowest states are too close to rank with confidence. One of them has opposed spins and no net moment, and the values are for another. DFT often gives a metal weak moments that the real one lacks, so this one's may not be real.", "This is the lowest state found from eight collinear starts. The list's distances and energies, per Ni, are from rougher runs with fewer k-points, on the structure relaxed from parallel spins. With the full k-points, and relaxed only where that promised a gain, the best other state lies 1.1 meV per Ni higher."]}}